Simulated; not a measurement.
{"formula": "Ba4RhSb", "space_group": "C2/c", "property": "magnetic ground state among collinear orders", "method": {"name": "r²SCAN", "program": "dft", "known_error": "On metals with no moment on V to Ni or in an f shell in our tests, it told rightly whether a magnet has a net moment or is an antiferromagnet in 4 of 7, gave moments to 7 of 18 that have no magnetic order, and made weak magnets' moments several times too large. Its competing phases and elements may have used any of our builds. Put on one zero, their energies agreed within 0.13 meV per atom in nine of ten, but about one magnetic run in fifty ended in another state."}, "notes": ["The moments are spins alone, and a site's is that within a sphere whose radius is about 0.4 of its atom's shortest bond.", "The values with spin–orbit coupling rest on a further run, with no atom moved and the spins started along c. All the others leave it out."], "caution": "Some of these results are doubtful; see the notes after them.", "values": {"magnetic_order": "ferromagnetic", "kind_of_order_is_decided_in_this_method": false, "net_moment_μB_per_formula_unit": 0.33, "magnetisation_T": 0.015, "site_moments_μB": {"Rh": 0.06}, "spin_polarisation_at_fermi_level_percent": -14, "with_spin_orbit": {"net_spin_moment_μB_per_formula_unit": 0.31}, "without_it_on_the_same_k_points": {"net_spin_moment_μB_per_formula_unit": 0.31}, "list_of_orders": [{"order": "parallel spins", "energy_meV_per_magnetic_atom": 0}, {"order": "no moments", "energy_meV_per_magnetic_atom": 25}]}, "structure": {"cell": {"a": 10.412, "b": 15.218, "c": 7.646, "beta": 123.95}, "sites": [["Ba", "8f", 0.1148, 0.1744, 0.0846], ["Ba", "8f", 0.2256, 0.4459, 0.2941], ["Rh", "4e", 0, 0.9966, 0.25], ["Sb", "4e", 0, 0.6331, 0.25]], "relaxed_in": "r²SCAN", "starting_structure": "a calculated one from the Alexandria database"}, "ground_state": {"method": "r²SCAN", "program": "dft", "energy_above_hull_meV_per_atom": 99}, "notes_on_the_results": {"notes": ["By their coarse meshes of k-points, the list's energies can be several meV off.", "The polarisation is averaged over about 0.1 eV, and is negative since it favours the minority spin.", "The magnetic order is undecided, since no order with opposed spins was tried. The values are for parallel spins. DFT often gives a metal weak moments that the real one lacks, so this one's may not be real.", "This is the lowest state found from two collinear starts. The list's distances and energies, per Rh, are from rougher runs with fewer k-points, on the structure relaxed from parallel spins. With the two compared states relaxed and with the full k-points, the best other state lies 19.0 meV per Rh higher. Most of the moment lies outside the spheres of the atoms that count as magnetic, so these energies aren't couplings between those atoms' spins."]}}